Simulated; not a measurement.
{"formula": "Rb2MnFeBr6", "space_group": "C2/m", "property": "refractive index and optical absorption", "method": {"name": "r²SCAN+U+rVV10 by independent particles, moved to HSE06's gap, without excitons, local fields, phonons or spin–orbit coupling", "program": "dft", "known_error": "We have no test on magnets, and in our tests on 54 other crystals with direct gaps over 1.2 eV, it missed the refractive index measured below the gap by 3% on average."}, "notes": ["In a magnet one shift for all transitions is crude, and those within an ion's own shell, which colour many such crystals, are missing.", "The onsets share the error of HSE06's gap. In our tests on 44 magnetic insulators of 3d metals, HSE06 missed the measured gap, mostly an edge of absorption, by 0.7 eV on average, and was usually too wide.", "Coordinates of k are in the reciprocal axes of the conventional cell.", "The remaining notes are on the crystal's structure and ground state.", "In our tests on five chlorides and bromides, the gap in r²SCAN with a U was up to 1.5 eV too narrow.", "r²SCAN+U+rVV10 can choose the wrong magnetic order, or give one to a crystal that really has none."], "values": {"refractive_index_at_long_wavelengths": 1.89, "electronic_permittivity": 3.56, "refractive_index_at_589_nm": 1.94, "refractive_index_at_589_nm_by_polarisation": {"along b": 1.93, "at 56° from c": 1.93, "at 12° from a": 1.96}, "birefringence_at_long_wavelengths": 0.021, "birefringence_at_589_nm": 0.026, "abbe_number": 23, "onset_of_direct_absorption_at_1_per_μm_eV": 3.74, "onset_above_band_gap_eV": 0.57, "onset_of_direct_absorption_at_10_per_μm_eV": 4.22, "direct_absorption_at_589_nm_per_μm": 0, "efficiency_of_an_ideal_solar_cell_0.5_μm_thick_by_direct_absorption_percent": 0.5}, "structure": {"cell": {"a": 10.358, "b": 10.807, "c": 7.334, "beta": 134.62}, "sites": [["Rb", "4g", 0, 0.2497, 0], ["Mn", "2c", 0, 0, 0.5], ["Fe", "2d", 0, 0.5, 0.5], ["Br", "4h", 0, 0.2496, 0.5], ["Br", "4i", 0.2087, 0, 0.0002], ["Br", "4i", 0.2976, 0, 0.5844]], "relaxed_in": "r²SCAN+U+rVV10 (U = 1.7 eV on Mn and 2.5 eV on Fe)", "starting_structure": "a calculated one from the Alexandria database"}, "ground_state": {"method": "r²SCAN+U+rVV10", "program": "dft", "energy_above_hull_meV_per_atom": 24, "magnetic_order": "ferrimagnetic"}, "notes_on_the_results": {"notes": ["Every transition is moved up by 0.74 eV, which makes the least direct gap 3.42 eV, as in HSE06. The band gap in HSE06 is 3.16 eV, and without phonons nothing is absorbed between the two.", "The transition across r²SCAN+U+rVV10's least direct gap, at the zone-boundary point k = (1, 0, −0.5), is forbidden or nearly so: its Kane energy 2|p|²/m is under 0.01 eV. The first transition at that point whose mean Kane energy is 1 eV or more lies 1.81 eV higher.", "Direct absorption that is under 1 per μm, but can still matter in a thick piece, begins at the least direct gap of 3.42 eV.", "Some polarisation reaches 1 per μm at 3.66 eV, and at 3.97 eV all of them do, a spread of 0.31 eV. The first polarisation lies at 55° from c and the last at 5° from a, 84° apart.", "Up to 10 eV, the mean ε₂, smoothed by 0.1 eV, has peaks of 1.4 at 4.4 eV, 2.8 at 5.5 eV and 5.0 at 9.1 eV.", "Sunlight (AM1.5G) offers 1.2 mA/cm² above the band gap of 3.16 eV, of which a film 500 nm thick on a mirror, with no reflection at its front, absorbs 0.2 by direct transitions. With only the radiative loss of a perfect absorber with that gap, a film's efficiency would be 0.5%.", "The remaining notes are on the crystal's structure and ground state.", "The crystal's relaxation began in space group P1 with 10 atoms in the primitive cell, and ended within 0.03 Å of the higher symmetry of space group C2/m."]}, "run_times": {"this_property": ["HSE06 single point with band energies (10 atoms, 3×3×3 k-mesh, bands at 7 k-points, spin-polarised): 35 s on 16 vCPUs (AMD EPYC).", "r²SCAN+U+rVV10 single point with independent-particle optics (10 atoms, 5×5×5 k-mesh, 108 bands, k·p interpolation between the k-points, spin-polarised): 2.0 min on 16 vCPUs (Intel Xeon).", "r²SCAN+U+rVV10 single point with independent-particle optics (10 atoms, 5×5×5 k-mesh, 1 k-point for the optics, 33 empty bands, spin-polarised): 87 s on 16 vCPUs (Intel Xeon).", "Together these used 65 vCPU-minutes."]}}